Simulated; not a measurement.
{"material": "amorphous SiO₂/largely crystalline HfO₂ with an oxide layer of 75% Ba and 25% Lu", "family": "dipole layers between amorphous silica and largely crystalline hafnia", "design": {"dopant": "Ba", "codopant": "Lu", "share": 25}, "added_cations_1e14_per_cm2": {"Ba": 5.44, "Lu": 1.81}, "method": "Learned potentials made this structure. NEP89 quenched the two films, and PET-MAD relaxed them, and then, with every mass set to 25 u, melted the middle of the stack at 5000 K, held it at 3200 K for 4.5 ps, cooled it to 1400 K in 9 ps and then to 100 K, and relaxed it. r²SCAN at 500 eV (PAW, Γ point, dipole correction) then relaxed it for up to 12 steps, towards 0.12 eV/Å. Atoms tagged 0 stayed where the potentials put them, and those tagged 2 moved as one body. The undoped stacks' and crystalline oxides' values were calculated beforehand in the DFT code, with the same PAW files. A threshold shift is the vacuum step of a blank, which is the same stack with a layer of HfO₂, less this stack's.", "check_against_measurements": "This method missed its check: for six elements, differences between mean shifts were 0.32 V off, where 0.25 was allowed and predicting no change gives 0.44. That supports a large change's direction, and not its size. The other quantities are unchecked. No measured shift was compared for Ba. No measured shift was compared for Lu.", "limits": "There is no silicon channel, gate metal or fixed charge, and the layer was put at the interface by hand. The potentials have no explicit long-range electrostatics. PET-MAD's energies favour large dipoles more than r²SCAN's do, so it probably exaggerates differences between layers. The slab's free faces can set its gap. The melt's height is fixed by an assumed volume for each oxide, which the added thickness mostly repeats.", "note": "This is one small glass. Its step scatters from glass to glass by 0.6 to 1.2 V, depending on the layer, so only the mean of many is a prediction. A state's shares are as the DFT code divides it among the atoms, and another division would give other shares.", "zero_of_the_shifts": "The blank only adds HfO₂ to HfO₂, which should shift nothing, yet its vacuum step lies 0.26 ± 0.05 V from that of the stack with no layer, for an unknown cause. So the zero of these shifts is unsure by about that much, and those from the blank were mostly more negative than the measured ones.", "threshold_shift_of_all_cells_V": {"mean": -1.091, "standard_error": 0.083, "cells": 128, "mean_from_the_stack_with_no_layer": -0.827}, "r2SCAN": {"vacuum_step_hafnia_less_silica_eV": -0.673, "slab_gap_eV": 4.114, "highest_filled_state_shares": {"Si": 0.0, "O": 0.94, "Hf": 0.05, "Ba": 0.0, "Lu": 0.01}, "lowest_empty_state_shares": {"Si": 0.0, "O": 0.4, "Hf": 0.59, "Ba": 0.0, "Lu": 0.01}, "threshold_shift_V": -0.932, "largest_force_left_eV_per_angstrom": 0.101, "dopants": {"Ba": {"effective_coordination_number": 5.55, "oxygen_bond_angstrom": 2.714, "share_of_its_oxygens_on_Si": 0.73, "share_of_its_oxygens_on_Hf": 0.46}, "Lu": {"effective_coordination_number": 5.88, "oxygen_bond_angstrom": 2.226, "share_of_its_oxygens_on_Si": 0.0, "share_of_its_oxygens_on_Hf": 1.0}}, "Si_O_Si_bridges": 40, "oxygens_on_one_Si": 16, "O_O_bonds": 0}, "structure_from_the_learned_potentials": {"cell_angstrom": [10.5, 10.5, 30.0], "elements": "Si Si O O Si O O Si O Si Si Si O O O O Si Si O O O O Si O O O O O Si O Si O O O O O Si O Si O Si O O O O O O O O O Si O Si Si Si Si O Si O O O O O Si Si O O O O O O Si O Hf O Hf O O O O O O O O O Hf O Hf Hf O O O O O O Hf Hf O Hf Hf O O O O O O Hf Hf O Hf Hf Hf O O Hf O Hf O O Hf O Hf O O Hf Hf O Hf O O O O O O Hf O O O O Hf O Hf O O O O O O O Ba O O Ba Ba Ba Lu Ba O O Ba Lu", "tags": "01100001000110100010110101011010010101101011100000010111000111101101010122212111112121121221121211112112222111212221222222221211222111221122111111111111111111111", "positions_angstrom": [[4.136, 7.156, 6.57], [5.399, 1.693, 17.292], [7.802, 2.542, 11.494], [8.192, 3.64, 8.889], [0.783, 10.255, 6.222], [3.46, 0.611, 9.254], [5.888, 6.121, 8.789], [4.716, 6.073, 11.776], [10.328, 5.417, 8.167], [1.398, 2.364, 6.716], [1.23, 7.497, 6.142], [8.984, 8.198, 11.002], [8.504, 9.656, 11.313], [1.045, 3.868, 6.292], [2.634, 2.759, 10.426], [9.166, 0.664, 9.088], [3.33, 0.616, 7.647], [4.938, 7.411, 9.186], [6.138, 5.296, 11.874], [4.761, 0.127, 7.108], [3.812, 9.271, 13.835], [8.014, 5.72, 13.606], [5.347, 4.935, 7.767], [3.293, 0.461, 11.817], [4.253, 4.158, 8.676], [7.648, 7.298, 11.449], [7.31, 9.97, 7.323], [2.137, 7.634, 12.628], [0.936, 6.721, 11.951], [4.71, 5.647, 6.451], [8.592, 3.46, 10.477], [0.608, 2.029, 8.097], [0.932, 1.259, 5.587], [1.067, 0.708, 10.385], [3.703, 7.352, 8.129], [3.698, 4.935, 11.234], [5.804, 9.42, 7.392], [5.202, 2.73, 10.777], [7.71, 5.784, 12.047], [8.168, 1.87, 6.942], [10.48, 1.54, 9.502], [9.794, 10.191, 6.819], [4.257, 0.566, 16.977], [5.517, 0.659, 13.297], [0.8, 5.419, 12.854], [0.265, 6.257, 5.698], [1.03, 7.616, 7.771], [5.348, 8.243, 6.324], [2.071, 10.156, 7.241], [5.714, 8.797, 8.895], [7.937, 3.423, 7.315], [10.124, 2.825, 10.41], [8.584, 0.428, 7.566], [2.64, 1.122, 10.522], [4.055, 3.637, 10.241], [3.27, 7.741, 13.781], [6.418, 3.913, 7.138], [10.377, 4.962, 6.605], [2.784, 7.264, 5.714], [4.631, 7.348, 10.754], [4.473, 6.718, 13.252], [8.712, 4.963, 11.076], [6.615, 0.531, 17.043], [0.256, 6.779, 8.936], [9.709, 2.386, 16.272], [9.5, 7.697, 9.501], [2.973, 2.084, 7.018], [1.141, 6.498, 10.302], [0.846, 8.879, 5.371], [2.916, 7.325, 15.304], [8.918, 4.305, 6.36], [3.931, 0.368, 13.377], [3.485, 0.374, 24.565], [10.104, 7.372, 23.101], [5.971, 2.123, 22.801], [0.667, 8.217, 19.441], [5.968, 5.622, 22.808], [7.426, 4.15, 19.973], [4.713, 3.939, 20.987], [2.146, 3.574, 20.478], [9.98, 0.59, 21.005], [2.063, 5.018, 16.857], [0.719, 9.12, 22.809], [5.845, 7.861, 16.251], [0.717, 5.623, 22.814], [3.509, 9.006, 20.464], [0.046, 2.55, 14.916], [2.192, 2.123, 24.193], [7.286, 3.786, 17.896], [8.733, 3.871, 24.57], [8.694, 2.128, 22.606], [2.87, 2.351, 18.427], [9.833, 3.749, 20.978], [3.447, 2.13, 22.609], [8.466, 2.164, 18.549], [10.104, 3.872, 23.098], [3.833, 2.294, 20.212], [5.493, 2.294, 18.814], [1.6, 3.88, 18.424], [8.288, 0.166, 18.117], [5.969, 9.121, 22.806], [4.788, 7.404, 20.993], [0.703, 5.567, 19.548], [3.445, 9.12, 22.612], [3.482, 3.872, 24.568], [8.691, 5.621, 22.613], [2.19, 5.621, 24.198], [5.322, 9.318, 17.366], [6.126, 5.499, 17.864], [7.47, 7.028, 17.624], [2.19, 9.121, 24.196], [2.955, 6.733, 17.253], [8.733, 0.375, 24.56], [8.732, 7.372, 24.571], [7.44, 9.121, 24.194], [3.467, 5.637, 19.066], [10.108, 0.373, 23.093], [6.292, 3.871, 24.619], [3.442, 5.621, 22.611], [7.441, 2.123, 24.19], [3.482, 7.371, 24.566], [4.857, 0.373, 23.095], [6.294, 0.374, 24.619], [1.042, 3.871, 24.625], [2.445, 5.553, 20.764], [7.439, 5.621, 24.196], [6.946, 8.9, 18.436], [8.729, 1.996, 20.582], [1.044, 0.373, 24.619], [1.042, 7.374, 24.629], [6.291, 7.373, 24.622], [0.249, 2.856, 17.474], [1.889, 9.749, 19.548], [3.985, 8.36, 18.451], [4.854, 3.872, 23.094], [8.694, 9.118, 22.611], [8.561, 7.463, 16.098], [2.066, 7.539, 20.816], [0.72, 2.124, 22.806], [4.854, 7.37, 23.095], [1.317, 7.644, 17.652], [9.116, 5.471, 20.169], [9.825, 7.396, 20.916], [8.772, 5.389, 18.088], [4.354, 0.362, 20.824], [2.999, 1.321, 14.253], [7.498, 6.848, 19.884], [7.552, 0.361, 20.06], [9.471, 0.777, 16.556], [6.407, 0.501, 10.772], [8.434, 3.4, 16.187], [9.451, 9.14, 18.854], [1.8, 0.646, 16.509], [10.156, 5.614, 15.366], [7.293, 8.35, 14.092], [5.68, 5.627, 20.042], [1.235, 2.974, 12.838], [10.12, 7.688, 12.078], [5.827, 2.964, 16.422], [6.511, 3.069, 13.757], [8.067, 8.822, 20.567]]}, "structure_after_r2SCAN": {"cell_angstrom": [10.5, 10.5, 30.0], "elements": "Si Si O O Si O O Si O Si Si Si O O O O Si Si O O O O Si O O O O O Si O Si O O O O O Si O Si O Si O O O O O O O O O Si O Si Si Si Si O Si O O O O O Si Si O O O O O O Si O Hf O Hf O O O O O O O O O Hf O Hf Hf O O O O O O Hf Hf O Hf Hf O O O O O O Hf Hf O Hf Hf Hf O O Hf O Hf O O Hf O Hf O O Hf Hf O Hf O O O O O O Hf O O O O Hf O Hf O O O O O O O Ba O O Ba Ba Ba Lu Ba O O Ba Lu", "tags": "01100001000110100010110101011010010101101011100000010111000111101101010122212111112121121221121211112112222111212221222222221211222111221122111111111111111111111", "positions_angstrom": [[4.136, 7.156, 6.57], [4.89, 1.889, 16.963], [7.758, 2.525, 11.419], [8.192, 3.64, 8.889], [0.783, 10.255, 6.222], [3.46, 0.611, 9.254], [5.888, 6.121, 8.789], [4.625, 6.075, 11.724], [10.328, 5.417, 8.167], [1.398, 2.364, 6.716], [1.23, 7.497, 6.142], [8.933, 8.241, 10.909], [8.422, 9.684, 11.259], [1.045, 3.868, 6.292], [2.576, 2.76, 10.362], [9.166, 0.664, 9.088], [3.33, 0.616, 7.647], [4.938, 7.411, 9.186], [6.061, 5.335, 11.724], [4.761, 0.127, 7.108], [3.857, 9.279, 13.716], [7.843, 5.882, 13.491], [5.347, 4.935, 7.767], [3.301, 0.46, 11.752], [4.253, 4.158, 8.676], [7.584, 7.327, 11.248], [7.31, 9.97, 7.323], [2.11, 7.79, 12.429], [0.896, 6.816, 11.902], [4.71, 5.647, 6.451], [8.587, 3.466, 10.471], [0.608, 2.029, 8.097], [0.932, 1.259, 5.587], [1.044, 0.689, 10.362], [3.703, 7.352, 8.129], [3.595, 4.944, 11.2], [5.804, 9.42, 7.392], [5.11, 2.757, 10.838], [7.618, 5.856, 11.928], [8.168, 1.87, 6.942], [10.468, 1.55, 9.502], [9.794, 10.191, 6.819], [3.753, 0.751, 16.729], [5.415, 0.738, 13.302], [0.79, 5.571, 12.876], [0.265, 6.257, 5.698], [1.03, 7.616, 7.771], [5.348, 8.243, 6.324], [2.071, 10.156, 7.241], [5.714, 8.797, 8.895], [7.937, 3.423, 7.315], [10.123, 2.843, 10.406], [8.584, 0.428, 7.566], [2.604, 1.126, 10.497], [3.988, 3.649, 10.229], [3.194, 7.804, 13.628], [6.418, 3.913, 7.138], [10.377, 4.962, 6.605], [2.784, 7.264, 5.714], [4.561, 7.369, 10.732], [4.346, 6.692, 13.195], [8.672, 4.969, 11.072], [6.113, 0.742, 16.655], [0.256, 6.779, 8.936], [9.259, 2.569, 15.898], [9.505, 7.735, 9.437], [2.973, 2.084, 7.018], [1.119, 6.491, 10.284], [0.846, 8.879, 5.371], [2.67, 7.451, 15.097], [8.918, 4.305, 6.36], [3.836, 0.4, 13.332], [2.989, 0.617, 24.167], [9.608, 7.615, 22.704], [5.475, 2.366, 22.404], [0.166, 8.408, 19.032], [5.472, 5.865, 22.411], [6.943, 4.366, 19.602], [4.269, 4.144, 20.618], [1.667, 3.814, 20.15], [9.501, 0.847, 20.6], [1.66, 5.152, 16.571], [0.223, 9.364, 22.411], [5.523, 8.013, 15.874], [0.221, 5.866, 22.417], [3.021, 9.234, 20.052], [-0.395, 2.74, 14.558], [1.696, 2.366, 23.796], [6.795, 3.995, 17.523], [8.237, 4.114, 24.172], [8.198, 2.371, 22.208], [2.344, 2.515, 18.127], [9.357, 3.98, 20.576], [2.951, 2.372, 22.212], [7.967, 2.372, 18.166], [9.608, 4.115, 22.701], [3.353, 2.518, 19.882], [5.001, 2.507, 18.474], [1.096, 4.042, 18.105], [7.778, 0.382, 17.742], [5.473, 9.364, 22.408], [4.324, 7.675, 20.598], [0.203, 5.813, 19.155], [2.949, 9.363, 22.215], [2.986, 4.115, 24.17], [8.195, 5.864, 22.215], [1.694, 5.864, 23.8], [4.868, 9.497, 16.903], [5.635, 5.708, 17.496], [7.007, 7.263, 17.248], [1.694, 9.364, 23.799], [2.542, 6.875, 17.006], [8.237, 0.618, 24.162], [8.236, 7.615, 24.174], [6.943, 9.364, 23.796], [3.016, 5.853, 18.793], [9.611, 0.616, 22.695], [5.796, 4.114, 24.222], [2.946, 5.864, 22.214], [6.945, 2.366, 23.792], [2.986, 7.614, 24.169], [4.361, 0.616, 22.697], [5.798, 0.617, 24.222], [0.546, 4.114, 24.228], [1.886, 5.796, 20.423], [6.943, 5.864, 23.799], [6.438, 9.133, 18.059], [8.222, 2.23, 20.191], [0.548, 0.616, 24.222], [0.546, 7.617, 24.231], [5.795, 7.616, 24.224], [-0.237, 3.034, 17.126], [1.406, 9.944, 19.061], [3.557, 8.557, 18.048], [4.358, 4.115, 22.696], [8.197, 9.361, 22.214], [8.244, 7.78, 15.864], [1.571, 7.796, 20.43], [0.223, 2.367, 22.408], [4.358, 7.613, 22.698], [0.874, 7.811, 17.27], [8.618, 5.69, 19.777], [9.333, 7.621, 20.528], [8.287, 5.576, 17.704], [3.845, 0.581, 20.449], [2.768, 1.249, 14.154], [7.013, 7.069, 19.477], [7.059, 0.582, 19.687], [8.974, 0.97, 16.18], [6.319, 0.557, 10.739], [7.973, 3.574, 15.826], [8.968, 9.366, 18.473], [1.275, 0.644, 16.451], [9.83, 5.842, 15.187], [7.082, 8.609, 13.814], [5.179, 5.85, 19.665], [1.267, 3.13, 12.838], [10.051, 7.74, 12.002], [5.321, 3.161, 16.089], [6.381, 3.176, 13.603], [7.565, 9.043, 20.182]]}, "run_times": ["melt and quench of 2 cells with the learned potential PET-MAD, 64 runs (161 atoms): 1,954 to 5,116 s each on 4 vCPUs (AMD EPYC, Intel Xeon).", "r²SCAN relaxation, 128 runs (161 atoms): 110 to 1,022 s each on 16 vCPUs (AMD EPYC, Intel Xeon).", "HSE06 single point, 4 runs (161 atoms): 421 to 685 s each on 16 vCPUs (AMD EPYC, Intel Xeon)."]}